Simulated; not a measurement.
{"formula": "SrPtAuAl5", "space_group": "Imm2", "property": "plasma frequency and Fermi velocity", "method": {"name": "r²SCAN", "program": "The DFT code and BoltzTraP2 26.3.1", "known_error": "In our tests on 28 metals, its plasma frequencies missed the measured ones by 13% in the median and were mostly too high, most of all in the magnets Fe and FeSn, at 1.7 and 2.6 times the measured."}, "notes": ["BoltzTraP2 interpolated the bands from 244 irreducible k-points. The sums over the Fermi surface are at 300 K, without spin–orbit coupling. The plasma frequency is Drude's, unscreened. All electrons are taken to have one mean free path λ, which isn't calculated. Correlations that make electrons heavier are left out."], "structure": {"cell": {"a": 4.139, "b": 7.418, "c": 10.032}, "sites": [["Sr", "2a", 0, 0, 0], ["Pt", "2b", 0, 0.5, 0.239], ["Au", "2b", 0, 0.5, 0.755], ["Al", "2b", 0, 0.5, 0.0004], ["Al", "4d", 0, 0.1823, 0.6552], ["Al", "4d", 0, 0.1929, 0.3492]], "relaxed_in": "r²SCAN", "starting_structure": "a calculated one from the Open Quantum Materials Database"}, "values": {"plasma_frequency_eV": 5.08, "rms_fermi_velocity_1e5_m_per_s": 8.87, "resistivity_times_mean_free_path_1e-16_ohm_m2": 17.7, "lowest_plasma_frequency_eV": 4.82, "highest_plasma_frequency_eV": 5.5, "resistivity_times_mean_free_path_along_best_axis_1e-16_ohm_m2": 15.2, "resistivity_times_mean_free_path_along_worst_axis_1e-16_ohm_m2": 19.8}, "ground_state": {"method": "r²SCAN", "program": "dft", "energy_above_hull_meV_per_atom": 13, "magnetic_order": "none"}, "notes_on_the_results": {"notes": ["The plasma frequency is 5.50 eV along a, 4.90 along c and 4.82 along b, with a root mean square of 5.08. On their own k-mesh, these sums have 0.24 states per eV and atom at the Fermi level.", "The resistivity times λ is 15.2 × 10⁻¹⁶ Ω m² along a, 19.0 along c and 19.8 along b, with a harmonic mean of 17.7."]}, "run_times": {"this_property": ["r²SCAN single point with band energies (8 atoms, 288 k-points, bands at 98 k-points): 25 s on 4 vCPUs (AMD EPYC).", "r²SCAN single point with band energies, 2 runs (8 atoms, 288 k-points): 12 s (bands at 244 k-points) and 16 s (bands at 320 k-points) on 16 vCPUs (AMD EPYC).", "BoltzTraP2, band interpolation and Boltzmann transport, 2 runs (8 atoms, 5 bands): 7 s (98 irreducible k-points) and 8 s (244 irreducible k-points) on 4 vCPUs (AMD EPYC).", "Together these used 10 vCPU-minutes."]}}